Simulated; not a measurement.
{"formula": "SrCa3Si2", "space_group": "Pmc2_1", "property": "dielectric response", "method": {"name": "r²SCAN perturbation theory, at 0 K", "program": "dft", "known_error": "In our tests against measurements, in r²SCAN, electronic permittivities of main-group and closed-shell compounds were typically 4% too high (65 crystals), and static ones from 20 to 40 were 16% off (20, mostly measured at room temperature)."}, "notes": ["In our tests on crystals that have gaps under 1.5 eV and no Pb or Bi, the electronic permittivity was up to 40% off.", "The indices and the reflectance, at normal incidence, hold well below the gap and above the vibrations, and the polarisability is by Clausius and Mossotti's relation. A single permittivity is a mean over directions, and the single index and the reflectance follow from the mean electronic permittivity. The principal indices are listed lowest first, and the birefringence is their spread.", "Tensors have x along a and y in the plane of a and b, and a Born tensor is that of the atom at its site's listed position, with a row for each direction of the field. An element's sites are numbered in the structure's order.", "The listed frequencies are harmonic, at Γ and transverse, with each degenerate set given once. Stability away from Γ wasn't calculated.", "The static permittivity is for a cell that keeps its shape, so it leaves out any part from a piezoelectric strain."], "caution": "Some of these results are doubtful; see the notes after them.", "values": {"static_permittivity": 25.4, "electronic_permittivity": 12.4, "ionic_permittivity": 13.0, "refractive_index": 3.52, "principal_refractive_indices": [3.482, 3.498, 3.571], "birefringence": 0.089, "reflectance_below_the_gap": 0.31, "electronic_polarisability_Å3_per_formula_unit": 32.8, "static_permittivity_tensor": [[26.5, 0, 0], [0, 23.0, 0], [0, 0, 26.6]], "electronic_permittivity_tensor": [[12.2, 0, 0], [0, 12.1, 0], [0, 0, 12.8]], "born_charges_e": [{"site": "Sr", "mean": 2.17, "tensor": [[2.35, 0, 0], [0, 2.13, 0.11], [0, 0.08, 2.03]]}, {"site": "Ca1", "mean": 1.69, "tensor": [[1.56, 0, 0], [0, 1.71, 0.04], [0, 0.06, 1.8]]}, {"site": "Ca2", "mean": 1.77, "tensor": [[1.66, 0, 0], [0, 1.77, 0.08], [0, 0.11, 1.86]]}, {"site": "Ca3", "mean": 2.22, "tensor": [[2.38, 0, 0], [0, 2.18, -0.04], [0, -0.05, 2.11]]}, {"site": "Si1", "mean": -3.89, "tensor": [[-3.97, 0, 0], [0, -3.83, -0.18], [0, 0.11, -3.86]]}, {"site": "Si2", "mean": -3.96, "tensor": [[-3.98, 0, 0], [0, -3.96, -0.16], [0, -0.01, -3.95]]}], "infrared_active_frequencies_cm-1": [81, 90, 92, 93, 110, 111, 127, 131, 134, 140, 161, 167, 173, 179, 185, 188, 194, 198, 200, 207, 221, 230, 234, 236, 242, 261, 263], "permittivity_that_each_adds": [0.45, 0.45, 0.18, 0.01, 0.18, 0.26, 2.73, 0.17, 0.01, 1.15, 0.52, 0.39, 0.25, 0.23, 0.0, 0.16, 2.4, 0.28, 0.09, 0.14, 0.04, 1.6, 0.0, 0.91, 0.01, 0.07, 0.33], "other_optical_frequencies_cm-1": [82, 111, 124, 146, 228, 233], "highest_polar_longitudinal_frequency_cm-1": 294}, "structure": {"cell": {"a": 4.876, "b": 9.045, "c": 7.881}, "sites": [["Sr", "2a", 0, 0.0704, 0], ["Ca", "2a", 0, 0.3294, 0.3695], ["Ca", "2b", 0.5, 0.1801, 0.6691], ["Ca", "2b", 0.5, 0.4265, 0.043], ["Si", "2a", 0, 0.357, 0.7565], ["Si", "2b", 0.5, 0.1485, 0.28]], "relaxed_in": "r²SCAN", "starting_structure": "a calculated one from the Alexandria database"}, "ground_state": {"method": "r²SCAN", "program": "dft", "energy_above_hull_meV_per_atom": 6, "magnetic_order": "none"}, "notes_on_the_results": {"notes": ["The k-mesh may be coarse for the vibrations. It wasn't refined further, since a small error in their forces would change the static permittivity by under 4%.", "The least direct gap is only 0.65 eV in r²SCAN, whose gaps are usually too narrow, so the electronic permittivity and the figures that grow with it may be too large. In our tests r²SCAN's ε∞ was 7% above measurement in GaAs, but 29% in Cu₂O, whose band edge has d states.", "Of the 13.0 that the ions add to the mean permittivity, 2.73 comes from the vibration at 127 cm⁻¹ (kinetic energy 35% Ca, 34% Si and 31% Sr), 2.40 from that at 194 cm⁻¹ (59% Si and 41% Ca) and 1.60 from that at 230 cm⁻¹ (51% Ca and 49% Si). The lowest vibration that adds 0.1 or more is at 81 cm⁻¹ (76% Sr and 19% Ca), and adds 0.45. The polar vibrations' mean frequency, weighted by what each adds and taken over inverse squares, is 147 cm⁻¹.", "The lowest optical vibration's kinetic energy is 76% Sr and 19% Ca, and the highest one's 77% Si and 22% Ca.", "The remaining notes are on the crystal's structure and ground state.", "At its size, the gap in r²SCAN is typically 20 to 40% too narrow, by our tests, and can be under half the real one."]}, "run_times": {"this_property": ["r²SCAN DFPT Γ-point phonons, permittivity and Born charges with their ground state (12 atoms, 120 k-points, further k-points of its own for the field's response): 2.4 min on 16 vCPUs (AMD EPYC)."]}}